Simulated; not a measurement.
{"formula": "NaCaB5O6(OH)6·5H2O", "space_group": "P-1", "property": "the elastic constants, and the bulk, shear and Young's moduli", "method": {"name": "small strains, starting from the crystal as relaxed in vdW-DF2", "program": "VASP 6.6.1", "run_in": "vdW-DF2", "as_run": ["VASP strained the relaxed crystal, in vdW-DF2."], "in_general": "The cell is strained slightly along each independent direction, its atoms are relaxed, and the elastic constants are read from the stresses, in the ground state's own method and magnetic order. The moduli are Hill's means for a dense polycrystal at 0 K. They say how a perfect crystal gives at first, and nothing of when it yields or breaks. Our DFT code, VASP or ABINIT gives the forces and stresses, and our own scripts fit the constants to them. Outside our DFT code they also relax the atoms, and they correct VASP's stress for its cutoff."}, "notes": ["VASP strained the relaxed crystal, in vdW-DF2."], "values": {"bulk_modulus_in_GPa": 36, "shear_modulus_in_GPa": 17, "Young's_modulus_in_GPa": 45}, "structure": {"cell": {"a": 6.76, "b": 8.884, "c": 13.052, "alpha": 105.28, "beta": 90.61, "gamma": 108.67}, "sites": [["Na", "2i", 0.2453, 0.4787, 0.001], ["Ca", "2i", 0.301, 0.1431, 0.5256], ["H", "2i", 0.038, 0.7891, 0.5516], ["H", "2i", 0.0865, 0.5778, 0.8416], ["H", "2i", 0.0741, 0.086, 0.7095], ["H", "2i", 0.0918, 0.1046, 0.9188], ["H", "2i", 0.1265, 0.1475, 0.1131], ["H", "2i", 0.119, 0.396, 0.323], ["H", "2i", 0.1435, 0.8241, 0.8158], ["H", "2i", 0.1867, 0.4352, 0.6307], ["H", "2i", 0.2986, 0.0754, 0.7286], ["H", "2i", 0.3265, 0.1876, 0.9694], ["H", "2i", 0.2873, 0.5819, 0.4803], ["H", "2i", 0.3254, 0.8078, 0.0891], ["H", "2i", 0.3331, 0.8015, 0.9655], ["H", "2i", 0.4285, 0.5322, 0.642], ["H", "2i", 0.4008, 0.3654, 0.8059], ["H", "2i", 0.4911, 0.4435, 0.1767], ["B", "2i", 0.1035, 0.6525, 0.2283], ["B", "2i", 0.2215, 0.7648, 0.4254], ["B", "2i", 0.2129, 0.1885, 0.2759], ["B", "2i", 0.3321, 0.9499, 0.3], ["B", "2i", 0.4308, 0.8251, 0.7695], ["O", "2i", -0.0001, 0.4794, 0.8618], ["O", "2i", 0.0649, 0.1105, 0.1737], ["O", "2i", 0.0767, 0.8409, 0.4933], ["O", "2i", 0.0933, 0.6285, 0.3287], ["O", "2i", 0.151, 0.3154, 0.3523], ["O", "2i", 0.1843, 0.1944, 0.978], ["O", "2i", 0.2099, 0.8003, 0.2103], ["O", "2i", 0.2114, 0.0644, 0.3317], ["O", "2i", 0.2247, 0.1465, 0.7101], ["O", "2i", 0.2474, 0.765, 0.8164], ["O", "2i", 0.318, 0.4318, 0.6003], ["O", "2i", 0.3392, 0.7006, 0.4893], ["O", "2i", 0.3793, 0.8987, 0.3934], ["O", "2i", 0.3918, 0.7736, 0.0239], ["O", "2i", 0.4323, 0.2631, 0.2428], ["O", "2i", 0.4679, 0.9687, 0.7412], ["O", "2i", 0.4843, 0.4685, 0.8591]], "relaxed_in": "vdW-DF2", "starting_structure": "a measured one from the Crystallography Open Database"}, "notes_on_the_results": {"notes": ["Elastic constants in GPa (atoms relaxed under strains of about 1%, x along a and y in the plane of a and b): C₁₁ = 72.6, C₁₂ = 17.3, C₁₃ = 18.9, C₂₂ = 76.2, C₂₃ = 23.6, C₃₃ = 62.0, C₄₄ = 17.7, C₅₅ = 13.0, C₆₆ = 12.6, C₁₄ = 1.3, C₁₅ = 0.3, C₁₆ = 2.5, C₂₄ = −4.2, C₂₅ = 1.2, C₂₆ = 4.8, C₃₄ = −0.3, C₃₅ = −0.4, C₃₆ = 3.1, C₄₅ = 3.7, C₄₆ = 1.5, C₅₆ = −0.4.", "A polycrystal, by Hill's mean: bulk modulus 36.1 GPa, shear modulus 17.4 GPa, Young's modulus 45.0 GPa, Poisson's ratio 0.29."]}, "run_times": {"this_calculation": ["The learned potential PET-OMat, finite-difference Hessian to precondition DFT's relaxation, 13 runs (80 atoms): 71 s to 1.8 min each on 4 vCPUs (AMD EPYC), summing to 20 min.", "VASP, vdW-DF2 relaxation in a fixed cell for the elastic constants, 13 runs (80 atoms, 30 k-points): from 25 min (3 steps) to 76 min (6 steps) on 32 vCPUs, summing to 12 h.", "Together these used 381 vCPU-hours."]}}